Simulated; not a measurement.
{"formula": "AgMgVO4", "space_group": "Pnma", "property": "point defect", "of": {"defect": "Sr on Ag's site"}, "method": {"name": "HSE06 supercell at one k-point, with the atoms held where r²SCAN left them after a search in PBEsol, and corrected for its size", "program": "VASP 6.6.1, with our DFT code for the band gap and the permittivities, and pydefect 0.10.1 for the correction", "known_error": "Twenty donors' levels were 0.13 eV from measured ones on average, but the eight deeper than 0.1 eV were 0.3 off and the worst 1.2."}, "notes": ["Charges from +1 to −1 were calculated, in a supercell of 112 atoms whose images lie 11.6 Å apart. There, at one mean-value k-point, away from Γ, VASP relaxed eleven defect structures with PBEsol, and then, with r²SCAN, the best at each charge that the defect held. A relaxation stops, often at its first step in the second functional, once it is predicted to gain under 4 meV more in the first or 8 meV in the second, and that gain is counted. One that runs out of steps may have up to 50 meV left. The size correction (after Kumagai and Oba) uses a static permittivity of 13 to 30 by axis.", "Each charge's spin was chosen at a k-point that splits degenerate levels, and in PBEsol unless another came close there, so a higher one may be the true one. Only the nearest neighbours are listed, so longer bonds may be left out.", "In such a compound of V, HSE06's gap may be too wide as well as too narrow, and the levels' depths err with it.", "The remaining notes are on the crystal's structure and ground state.", "r²SCAN puts Cu's and Ag's filled d levels too high, so such a compound's gap is typically 0.8 to 1.5 eV too narrow, and can close."], "caution": "Some of these results are doubtful; see the notes after them.", "values": {"host_band_gap_eV": 3.82, "stable_charges": null, "transition_levels": [{"charges": "+1/0", "above_valence_band_eV": 2.49, "below_conduction_band_eV": 1.32}, {"charges": "0/-1", "above_valence_band_eV": null, "below_conduction_band_eV": null}]}, "structure": {"cell": {"a": 9.408, "b": 6.705, "c": 5.315}, "sites": [["Ag", "4c", 0.1507, 0.25, 0.4973], ["Mg", "4a", 0, 0, 0], ["V", "4c", 0.3218, 0.25, 0.023], ["O", "4c", 0.1348, 0.25, 0.0584], ["O", "4c", 0.3841, 0.25, 0.7141], ["O", "8d", 0.1144, 0.5516, 0.6833]], "relaxed_in": "r²SCAN", "starting_structure": "a calculated one from the Materials Project"}, "ground_state": {"method": "r²SCAN", "program": "our DFT code", "energy_above_hull_meV_per_atom": 11, "magnetic_order": "none"}, "notes_on_the_results": {"notes": ["VASP then ran HSE06 on four of the defect's structures and on the perfect cell, with the atoms held. Those are the states that were stable in r²SCAN or might become so, and the hybrid hasn't tested any other charge. The valence-band top is the perfect cell's highest level, moved by r²SCAN's step from its k-point to the true top, and the gap of 3.8 eV is HSE06's by our DFT code.", "The study in r²SCAN has these doubts. At a charge of −1, but for the move of the conduction-band bottom to HSE06's, electrons are bound hardly more deeply than in the perfect crystal, if at all, and may lie on the host. So that charge isn't counted. By this method an electron also traps itself in the perfect crystal, by 0.63 eV, so no more than the rest of its depth binds it to the defect. Whether a charge more negative than 0 is stable isn't known, since that turns on an energy that this method can't give. The hybrid ran only on its structures, so a level beside a charge of −1 isn't settled here either.", "As the Fermi level rises through the gap, the defect's charge seems to go from +1 to 0, then −1. (+1/0) lies 2.49 eV above the valence-band top and 1.32 eV below the conduction-band bottom. (0/−1) isn't settled, and came out 2.88 eV above the valence-band top and 0.94 eV below the conduction-band bottom.", "Counting from the valence-band top, the study from r²SCAN's energies, in the same gap, has (+1/0) at 2.62 eV; (0/−1) unsettled at 3.55 eV. That study's energy at a charge of 0 isn't plain r²SCAN's, whose self-interaction tends to spread a carrier. The trapped electron's energy is taken from its orbital, as calculated in the same structure without that carrier. Not all of that study's levels are settled.", "At a charge of +1, it has 8 O at 2.38 to 2.86 Å, where Ag had 8 O at 2.28 to 2.99 Å. At a charge of 0, with one unpaired electron and 96% of the atoms' spin on one V, it has 8 O at 2.39 to 2.92 Å, where Ag had 6 O at 2.28 to 2.99 Å. At a charge of −1, with two unpaired electrons and 95% of the atoms' spin on two V, it has 9 O at 2.41 to 2.82 Å, where Ag had 7 O at 2.28 to 2.98 Å.", "At a charge of 0, HSE06 leaves a force of 0.8 eV/Å, net of any in the perfect cell, on an atom, so that state might gain up to some tenths of an eV by relaxing. With self-interaction taken out, the study in r²SCAN traps an electron 1.19 eV from the conduction-band bottom, at a charge of 0. Methods can differ by half an eV or more on such a carrier, even on one structure."]}, "run_times": {"this_property": ["Our DFT code, r²SCAN single point (28 atoms, 36 k-points): 16 s on 4 vCPUs (AMD EPYC).", "Our DFT code, HSE06 single point with band energies (28 atoms, 32 k-points, bands at 3 k-points): 2.3 min on 16 vCPUs (AMD EPYC).", "Our DFT code, r²SCAN single point with band energies (28 atoms, 64 k-points, bands at 4 k-points): 22 s on 4 vCPUs (AMD EPYC).", "Our DFT code, r²SCAN DFPT Γ-point phonons, permittivity and Born charges with their ground state (28 atoms, 48 k-points, further k-points of its own for the field's response): 2.2 min on 16 vCPUs (AMD EPYC).", "pydefect, finite-size charge corrections, 21 runs: 2 to 5 s each on 4 vCPUs (AMD EPYC), summing to 64 s.", "Its runs, timed or not, include those on the perfect crystal, and the semilocal search for the defect's structures."]}}